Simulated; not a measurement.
{"title": "H* + H* → H₂(g), at neighbouring atoms of two dimers in one row (Si–H and Si–H) on Si(001)-2×1, with one C atom as the first atom's partner in its dimer", "sort": "recombinative desorption", "process": "epitaxy on Si from the vapour, or its doping, pretreatment or contamination", "equation": "H* + H* → H₂(g)", "surface": "Si(001)-2×1, with one C atom as the first atom's partner in its dimer: rows of dimers, eight to a cell. It is clean but for the reacting site. The site is neighbouring atoms of two dimers in one row (Si and Si), which each bear H. In the equation, * marks a group on the surface.", "series": [{"series": "recombinative desorption, as a guest atom changes (reaction: H* + H* → H₂(g); crystal: Si; face: (001)-2×1; cover of the other sites: none; at neighbouring atoms of two dimers in one row (Si–H and Si–H))", "what_changes": "a guest atom", "here": "with one C atom as the first atom's partner in its dimer"}, {"series": "recombinative desorption, as the reaction changes (crystal: Si; face: (001)-2×1; cover of the other sites: none; site: neighbouring atoms of two dimers in one row; a guest atom: with one C atom as the first atom's partner in its dimer)", "what_changes": "the reaction", "here": "H* + H* → H₂(g), at neighbouring atoms of two dimers in one row (Si–H and Si–H)"}, {"series": "recombinative desorption, as the crystal changes (reaction: H* + H* → H₂(g); face: (001)-2×1; cover of the other sites: none; site: neighbouring atoms of two dimers in one row; a guest atom: with one C atom as the first atom's partner in its dimer)", "what_changes": "the crystal", "here": "Si, at neighbouring atoms of two dimers in one row (Si–H and Si–H)"}, {"series": "recombinative desorption, as the cover of the other sites changes (reaction: H* + H* → H₂(g); crystal: Si; face: (001)-2×1; a guest atom: with one C atom as the first atom's partner in its dimer; at neighbouring atoms of two dimers in one row (Si–H and Si–H))", "what_changes": "the cover of the other sites", "here": "none"}], "method": {"slab": "The slab has 7 atomic layers, and was built at the bulk's r²SCAN+rVV10 lattice constants. Its lowest two layers are held, as is the underside's ending of H. The top's reconstruction and cover were chosen, and weren't tested against others. For this record DFT relaxed all but the 64 held atoms of the slab's 146 (Si₁₁₁CH₃₄), in a periodic cell of 15.37 by 15.37 Å at 90° (2.36 nm²) that is 25 Å high.", "dft": "Plane-wave PAW DFT in our DFT code, with a cutoff of 510 eV (around which the plane waves fade out), the single k-point (0.25, 0.25), Gaussian smearing of 0.02 eV and a dipole correction. Each gas is one molecule in a box, at the same cutoff. Structures were converged on r²SCAN+rVV10's own forces, to 0.03 eV/Å unless a doubt says otherwise, by our optimiser, in which a learned potential only chooses the next point. Each energy is then a single point with a search for lower electronic states, magnetic ones included. The values in HSE06-D3(BJ), rev-vdW-DF2 and RPBE are such single points on r²SCAN+rVV10's structures, and not those methods' own minima or saddles. RPBE has no dispersion term, so can put a state that dispersion binds, as it does a large adsorbed molecule, far too high.", "search": "Paths were searched with the potential PET-MAD (PET-MAD-S 1.6, learned from r²SCAN without spin), with D3(BJ) added. From 1 choice of reacting atoms it relaxed 95 poses with the bonds half made, tried to climb from 1 of them to saddles, and drove the bonds from 10 other starts, and found 11 paths, repeats included. One of the lowest paths was then tried in DFT. Each saddle has a negative curvature in DFT, and was followed down on both sides. A lower path, or another reaction altogether, may exist.", "zero_point_terms": "They are harmonic, from the vibrations of 9 atoms at and around the reacting bonds, with all the others held. Each is for r²SCAN+rVV10's own states, and needn't suit a method whose value is between others."}, "known_errors": ["This sort of step missed our check against measurements. Against 6 measured barriers to the desorption of H₂ from Si, Ge and diamond, and of HCl and HBr from Ge, with zero-point terms added and the lowest of our mechanisms for each, r²SCAN+rVV10 was off by 0.33 eV on average (15% of their mean size), and too high in 4. On the same structures the error was 0.34 eV (15%) in HSE06-D3(BJ), 0.43 eV (19%) in rev-vdW-DF2, 0.49 eV (21%) in RPBE. Of 8 differences over 0.3 eV between those cases, r²SCAN+rVV10 had the right sign in 8, and was off by 0.63 eV (39%) on average. Most of the references rest on desorption peaks with an assumed prefactor, and are uncertain by about 15%. The largest misses, on diamond, are each for one mechanism. ", "In 94 random steps of this kind, a second search with two to four times the tries found a path more than 0.1 eV lower, or one with no barrier, in 6, where barriers averaged 1.0 eV. Six slower ones hadn't ended, and neither search can find a mechanism that wasn't among its routes.", "On our structures, mostly of non-metals, VASP's single points repeated 133 of r²SCAN+rVV10's barriers to 0.008 eV on average (1% of their mean size), and 159 reaction energies to 0.012 eV (1%). A finer k-mesh moved such values by under 0.01 eV on average (under 1%), and by 0.17 eV at most.", "Energies are electronic ones, extrapolated to no smearing, with no zero-point, thermal or entropy terms and no spin–orbit coupling. They hold for this slab and coverage, and the slab's size wasn't varied for this case."], "reacting_bonds": {"site_and_mechanism": "the two groups join and leave", "bonds_to_form": ["H145–H146"], "bonds_to_break": ["Si11–H145", "Si15–H146"]}, "outcome": "One saddle was found on the path.", "values": [{"quantity": "barrier", "definition": "The energy of the saddle less that of the surface before the step.", "eV": {"r²SCAN+rVV10": 2.17, "HSE06-D3(BJ)": 2.14, "rev-vdW-DF2": 1.91, "RPBE": 1.97}, "agreement": "The slab's 3 methods with dispersion span 0.26 eV, or 12% of r²SCAN+rVV10's value.", "zero_point_term_to_add_eV": {"r²SCAN+rVV10": -0.12}}, {"quantity": "reverse barrier", "definition": "The energy of the saddle less that of the path's end.", "eV": {"r²SCAN+rVV10": 0.43, "HSE06-D3(BJ)": 0.48, "rev-vdW-DF2": 0.48, "RPBE": 0.6}, "agreement": "The slab's 3 methods with dispersion span 0.05 eV, or 12% of r²SCAN+rVV10's value.", "zero_point_term_to_add_eV": {"r²SCAN+rVV10": -0.02}}, {"quantity": "reaction energy", "definition": "The energy of the products apart less that of the surface before the step. It's negative where the step releases energy. The surface after is the lowest of 3 relaxed forms.", "eV": {"r²SCAN+rVV10": 1.73, "HSE06-D3(BJ)": 1.61, "rev-vdW-DF2": 1.41, "RPBE": 1.26}, "agreement": "The slab's 3 methods with dispersion agree on the sign, and span 0.32 eV, or 18% of r²SCAN+rVV10's value. RPBE, without dispersion, has the same sign as r²SCAN+rVV10.", "zero_point_term_to_add_eV": {"r²SCAN+rVV10": -0.15}}, {"quantity": "reaction energy before anything leaves", "definition": "The energy of the path's end less that of the surface before the step.", "eV": {"r²SCAN+rVV10": 1.74, "HSE06-D3(BJ)": 1.65, "rev-vdW-DF2": 1.42, "RPBE": 1.37}, "agreement": "The slab's 3 methods with dispersion agree on the sign, and span 0.32 eV, or 18% of r²SCAN+rVV10's value. RPBE, without dispersion, has the same sign as r²SCAN+rVV10.", "zero_point_term_to_add_eV": {"r²SCAN+rVV10": -0.1}}, {"quantity": "desorption energy of what leaves", "definition": "The energy of the products apart less that of the path's end. It includes the surface's relaxation afterwards, and no barrier to it was searched for.", "eV": {"r²SCAN+rVV10": -0.01, "HSE06-D3(BJ)": -0.04, "rev-vdW-DF2": -0.02, "RPBE": -0.11}, "agreement": "The slab's 3 methods with dispersion agree on the sign, and span 0.03 eV.", "zero_point_term_to_add_eV": {"r²SCAN+rVV10": -0.05}}], "rate_constants": {"about": "log₁₀ of rates in s⁻¹ over one saddle at one site, by harmonic transition-state theory. Each takes its method's energies, and r²SCAN+rVV10's quantum vibrations of the atoms that the zero-point terms cover, with those under 50 cm⁻¹ raised to that. The spread is that of the methods with dispersion. It isn't the whole error, since tunnelling, other paths, anharmonic motion and the other atoms' entropy are left out. None is given where a barrier is too low for the theory, or from a molecule that the method binds by under 3kT. They haven't been checked against measurements, and aren't rates of growth or etching.", "tables": [{"of": "From the surface before the step over the saddle.", "rates": [{"celsius": 400, "log10_per_second": {"r²SCAN+rVV10": -2.3, "HSE06-D3(BJ)": -2.1, "rev-vdW-DF2": -0.4, "RPBE": -0.9}, "spread_in_decades": 1.9}, {"celsius": 600, "log10_per_second": {"r²SCAN+rVV10": 1.3, "HSE06-D3(BJ)": 1.5, "rev-vdW-DF2": 2.8, "RPBE": 2.4}, "spread_in_decades": 1.5}, {"celsius": 800, "log10_per_second": {"r²SCAN+rVV10": 3.5, "HSE06-D3(BJ)": 3.7, "rev-vdW-DF2": 4.8, "RPBE": 4.4}, "spread_in_decades": 1.3}, {"celsius": 1000, "log10_per_second": {"r²SCAN+rVV10": 5.1, "HSE06-D3(BJ)": 5.2, "rev-vdW-DF2": 6.1, "RPBE": 5.9}, "spread_in_decades": 1.0}]}]}, "notes": ["HSE06-D3(BJ)'s values are less sure, since the program warned of the surface before the step, the saddle, the path's end and the surface after the step (dispersion reference change)."], "states": {"about": "All of these are r²SCAN+rVV10's, unless a key names another method. An atom's number is its place in the cell, and a bonded neighbour is any atom within about 1.3 times the sum of the covalent radii, which at a saddle can be a mere contact. Energies count from the surface before the step, with any arriving gas far away. An imaginary wavenumber is from DFT's curvature along a direction that the optimiser's model gave, so its size is a lower limit. Stiff vibrations are the harmonic ones above 1300 cm⁻¹, of the atoms around the reacting bonds alone. Bader's charges are left out where their basins were doubtful, and on a slab with covalent bonds between like atoms, where their signs can mislead. Löwdin's are on another scale, and are too positive by the electrons that their orbitals miss, as their mean shows. Atoms' moments are Hirshfeld's. A slab's gap and edges are those of the whole thin slab at its k-points, surface states and underside included, so they aren't the material's own. Those points omit Γ, so they can overstate even the slab's gap, and serve only to compare states. Where a molecule has no bound empty level, its LUMO is a state of its box. The dipole is the whole cell's, and is positive where its positive end is on top.", "in_order": [{"state": "the surface before the step", "is": "a minimum", "energy_eV": 0.0, "lengths_Å": {"H145–H146": 3.91, "Si11–H145": 1.49, "Si15–H146": 1.49}, "stiff_vibrations_per_cm": [2164, 2167], "bonded_neighbours_Å": {"Si11": "H145 1.49, C12 1.91, Si23 2.39, Si27 2.39", "Si15": "H146 1.49, Si27 2.34, Si31 2.36, Si16 2.40", "H145": "Si11 1.49", "H146": "Si15 1.49"}, "loewdin_charges_e": {"Si11": 0.48, "Si15": 0.17, "H145": -0.05, "H146": -0.04, "mean of all atoms": 0.04}, "moments_muB": {"cell": 0.0, "Si16": -0.49, "C12": 0.34}, "gap_eV": {"r²SCAN+rVV10": 0.48, "HSE06-D3(BJ)": 0.82}, "band_edges_from_the_vacuum_eV": {"r²SCAN+rVV10": {"highest_filled": -5.18, "lowest_empty": -4.69}, "HSE06-D3(BJ)": {"highest_filled": -5.32, "lowest_empty": -4.5}}, "dipole_e_Å": -0.21}, {"state": "the path's start", "is": "a minimum", "energy_eV": 0.0, "lengths_Å": {"H145–H146": 3.91, "Si11–H145": 1.49, "Si15–H146": 1.49}}, {"state": "the saddle", "is": "a saddle", "energy_eV": 2.17, "lengths_Å": {"H145–H146": 0.94, "Si11–H145": 1.89, "Si15–H146": 1.95}, "angles_deg": {"Si11–H145–H146": 134, "Si15–H146–H145": 134}, "imaginary_wavenumber_per_cm": 539, "stiff_vibrations_per_cm": [1574], "bonded_neighbours_Å": {"Si11": "C12 1.85, H145 1.89, Si27 2.38, Si23 2.40", "Si15": "Si27 2.32, Si16 2.36, Si31 2.42", "H145": "H146 0.94, Si11 1.89", "H146": "H145 0.94"}, "loewdin_charges_e": {"Si11": 0.47, "Si15": -0.03, "H145": -0.02, "H146": 0.04, "mean of all atoms": 0.04}, "gap_eV": {"r²SCAN+rVV10": 0.4, "HSE06-D3(BJ)": 0.73}, "dipole_e_Å": -0.21}, {"state": "the path's end", "is": "a minimum", "energy_eV": 1.74, "lengths_Å": {"H145–H146": 0.74, "Si11–H145": 3.35, "Si15–H146": 3.46}, "stiff_vibrations_per_cm": [4380], "bonded_neighbours_Å": {"Si11": "C12 1.80, Si23 2.34, Si27 2.34", "Si15": "Si16 2.31, Si27 2.36, Si31 2.39", "H145": "H146 0.74", "H146": "H145 0.74"}, "loewdin_charges_e": {"Si11": 0.49, "Si15": -0.12, "H145": 0.04, "H146": 0.04, "mean of all atoms": 0.04}, "gap_eV": {"r²SCAN+rVV10": 0.56, "HSE06-D3(BJ)": 0.92}, "dipole_e_Å": -0.25}, {"state": "the surface after the step", "is": "a minimum", "bonded_neighbours_Å": {"Si11": "C12 1.80, Si27 2.36, Si23 2.36", "Si15": "Si16 2.33, Si27 2.37, Si31 2.39"}, "loewdin_charges_e": {"Si11": 0.49, "Si15": -0.13, "mean of all atoms": 0.04}, "gap_eV": {"r²SCAN+rVV10": 0.55, "HSE06-D3(BJ)": 0.94}, "band_edges_from_the_vacuum_eV": {"r²SCAN+rVV10": {"highest_filled": -5.27, "lowest_empty": -4.72}, "HSE06-D3(BJ)": {"highest_filled": -5.44, "lowest_empty": -4.5}}, "dipole_e_Å": -0.26}, {"state": "the leaving gas", "is": "a molecule of H₂", "lengths_Å": {"H145–H146": 0.74}, "stiff_vibrations_per_cm": [4426], "bonded_neighbours_Å": {"H145": "H146 0.74", "H146": "H145 0.74"}, "loewdin_charges_e": {"H145": 0.04, "H146": 0.04, "mean of all atoms": 0.04}, "homo_lumo_gap_eV": {"r²SCAN+rVV10": 10.91, "HSE06-D3(BJ)": 11.48}}]}, "structures": {"about": "Positions in Å of the reacting groups and the atoms that hold them, with the vacuum along +z. The slab is periodic in its plane, so two bonded atoms may be printed a cell apart. The minima and saddles are r²SCAN+rVV10's.", "the path's start": "Si11 8.88 7.70 14.79; C12 10.73 7.67 14.32; Si15 8.38 11.52 14.98; Si16 10.77 11.35 14.90; Si23 7.82 5.83 13.75; Si27 7.83 9.59 13.77; Si31 7.81 13.49 13.82; H145 8.70 7.67 16.27; H146 7.88 11.49 16.39", "the saddle": "Si11 8.90 7.83 14.66; C12 10.72 7.66 14.36; Si15 8.33 11.37 15.09; Si16 10.63 11.28 14.55; Si23 7.83 5.85 13.82; Si27 7.83 9.67 13.60; Si31 7.78 13.40 13.90; H145 8.66 8.93 16.18; H146 8.50 9.85 16.30", "the path's end": "Si11 8.89 7.71 14.38; C12 10.68 7.65 14.31; Si15 8.28 11.55 15.24; Si16 10.49 11.36 14.57; Si23 7.83 5.74 13.70; Si27 7.85 9.73 13.81; Si31 7.83 13.43 13.85; H145 8.70 8.29 17.68; H146 8.42 8.96 17.53"}, "run_times": ["relaxations with the learned potential PET-MAD and D3(BJ) (146 atoms): 59 s on 8 vCPUs (AMD EPYC).", "r²SCAN+rVV10 relaxation in our DFT code, with the learned potential PET-MAD choosing the steps, 9 runs (144 to 146 atoms): 51 to 342 s each on 16 vCPUs (AMD EPYC).", "r²SCAN+rVV10 single point in our DFT code, with a search for lower electronic states, 12 runs (144 to 146 atoms): 126 to 426 s each on 16 vCPUs (AMD EPYC).", "search for the step's paths with the learned potential PET-MAD and D3(BJ) (146 atoms): 833 s on 16 vCPUs (AMD EPYC).", "r²SCAN+rVV10 search for saddles and their ends in our DFT code, with the learned potential PET-MAD choosing the steps (146 atoms): 1,022 s on 16 vCPUs (AMD EPYC).", "r²SCAN+rVV10 relaxation of a molecule in our DFT code, with the learned potential PET-MAD choosing the steps (2 atoms): 12 s on 8 vCPUs (Intel Xeon).", "r²SCAN+rVV10 single point of a molecule in our DFT code, with a search for lower electronic states (2 atoms): 16 s on 8 vCPUs (AMD EPYC).", "rev-vdW-DF2 single point of a molecule in our DFT code, with a search for lower electronic states (2 atoms): 14 s on 8 vCPUs (AMD EPYC).", "RPBE single point of a molecule in our DFT code, with a search for lower electronic states (2 atoms): 8 s on 8 vCPUs (AMD EPYC).", "HSE06-D3(BJ) single point of a molecule in our DFT code, with a search for lower electronic states (2 atoms): 14 s on 8 vCPUs (AMD EPYC).", "rev-vdW-DF2 single point in our DFT code, with a search for lower electronic states (146 atoms): 264 s on 16 vCPUs (AMD EPYC).", "RPBE single point in our DFT code, with a search for lower electronic states (146 atoms): 130 s on 16 vCPUs (AMD EPYC).", "HSE06-D3(BJ) single point in our DFT code, with a search for lower electronic states (146 atoms): 25 s on one H200.", "rev-vdW-DF2 single points on 3 structures in our DFT code, with a search for lower electronic states (146 atoms): 274 s on 16 vCPUs (AMD EPYC).", "RPBE single points on 3 structures in our DFT code, with a search for lower electronic states (146 atoms): 230 s on 16 vCPUs (AMD EPYC).", "HSE06-D3(BJ) single points on 3 structures in our DFT code, with a search for lower electronic states (146 atoms): 72 s on one H200.", "r²SCAN+rVV10 force constants by finite differences in our DFT code, 4 runs (144 to 146 atoms): 517 to 2,864 s each on 16 vCPUs (AMD EPYC).", "r²SCAN+rVV10 force constants by finite differences in our DFT code (2 atoms): 29 s on 8 vCPUs (AMD EPYC)."]}